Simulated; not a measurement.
{"title": "Electromigration: the electrons' wind on Pt as it jumps into a vacancy of Pt2Al3", "method": "Plane-wave PAW DFT, at 570 eV with a Fermi–Dirac smearing of 0.1 eV and no spin–orbit coupling, in a cell of 90 sites at the cold lattice. r²SCAN relaxed this named jump's ends, from shaken starts, and its path, by a nudged elastic band of five images that also tried three routes to the side, and searched its start and top for lower electronic states. Other routes through the crystal weren't searched here. On a spline through that band, and with no further relaxation, 19 images gave self-consistent Hamiltonians on 4×4×4 k-points, which the program projected on s, p and d orbitals on 2×2×2. The highest energy is that of a parabola through the top three. The wind is from our own script, and not from that program. It sets each Hamiltonian into the infinite crystal, solves for the scattered waves at the Fermi level (broadened by 0.06 eV) to all orders, fills them as a current would with one relaxation time for all, and sums their work on the atom and its yielding neighbours. Between images it interpolates the Hamiltonians by a cubic, and takes more points of that wherever the force peaks. PBEsol, RPBE and LAK take the same path, scaled to each one's own volume of the crystal, and start from the same spin state. This is a jump in the bulk, whereas atoms in a thin line mostly move along its boundaries and faces. LAK's energies aren't given.", "our tests": "From cells of 64 sites to ones of 108 or 125, r²SCAN's K changed by 1 to 11% for the own atoms of Al, Cu and Mo, by 9 µΩ·cm (over half of a value near zero) for Rh's, and by 40% for Ni in NiAl. From about 100 sites to twice as many, it changed by 7% for that jump and by 4% for one of Al in CuAl2. Twice as many images changed it by 2% or less for Mn in Cu and Nb in Al3Nb, by 3 and 12 µΩ·cm (17% and nearly all, of values near zero) for Ir in IrAl and Rh in RhSi, and by 6 to 48% for Co in Cu, Rh, Ir, W and Co2Si, whose electronic state seems to switch on the way. A band of 11 images changed it by at most 5% in five crooked jumps, and twice the broadening raised Mo's by 11%. On unrelaxed jumps in PBEsol, a rough second route through the program's own linear response gave the force at the top within about 15% in Cu and Al and 35% in Mo. The single relaxation time is untested, and matters most where electrons and holes nearly cancel.", "lab check": "This method missed its lab check. Against 14 firmly measured effective charges times resistivities, nearly all in noble or simple metals, the main method had the wrong sign in 1 (sodium, whose cold cell distorted), and erred by a factor of 1.7 on average, with a wrong sign counted as tenfold. Against 14 less certain ones it had the wrong sign in 4, and the factor was 3.3. In transition metals its sign was wrong in 3 of 4. Most measurements include the direct force, and laboratories differ severalfold. We found none for Ru, Mo, Rh, Ir, W or a compound.", "host": {"formula": "Pt2Al3", "structure": "space group P-3m1", "space group": "P-3m1 (164)", "a, b and c in r²SCAN, Å": [4.211, 4.211, 5.194]}, "jump": {"sites": "from the Pt site to another", "length, Å": 4.21, "in units of a, b and c": [1.0, 1.0, 0.0], "its path, in r²SCAN": "With its copies this jump leads only within layers. The path bends 1.7 Å off the straight line. It passes through a well 0.8 eV deep, and so is really more than one hop."}, "result": {"about": "K is the current's work over the whole jump, divided by the jump's length, the charge e and the current density. It's negative where the atom is pushed along the electrons' flow, towards the anode, and K over the metal's resistivity is the wind's part of this jump's effective charge Z*. The field's direct force isn't in it. An element's measured Z* combines all the jumps that carry it through the crystal, and a solute's also has the flow of vacancies around it.", "the wind's coefficient K, in µΩ·cm, for a current along the jump": {"r²SCAN": -488, "PBEsol": -469, "RPBE": -457, "LAK": -493}, "K with the Fermi level 0.05 eV lower and higher, in r²SCAN": [-496, -482], "direction": "As calculated, with the current along the jump, the wind pushes it along the electrons' flow in each method, and their range is 8% of their mean. K's real sign may be the opposite, since this method often had the wrong sign against the few, uncertain measurements in transition metals.", "the size of its mean force at 10 MA/cm², in r²SCAN, eV/µm": 0.49, "the highest energy over the start, with no current, eV": {"r²SCAN": 3.01, "PBEsol": 2.88, "RPBE": 2.63}, "rates": {"about": "The common logarithm of (kT/h) exp(−E/kT), per second, for this jump once the vacancy is there, with the highest energy as E. The prefactor is assumed, so it may be a power of ten or two off. In our tests, larger cells changed such barriers by up to 7%, or by up to about 2.5 powers of ten at 105 °C.", "105 °C": {"r²SCAN": -27.2, "PBEsol": -25.5, "RPBE": -22.2}, "400 °C": {"r²SCAN": -9.4, "PBEsol": -8.4, "RPBE": -6.5}}}, "along the path, in r²SCAN": {"the atom's progress along the jump at each image, Å": [0.02, 0.22, 0.44, 0.69, 0.97, 1.25, 1.49, 1.68, 1.85, 2.02, 2.21, 2.43, 2.68, 2.95, 3.24, 3.51, 3.75, 3.97, 4.19], "energy at each image, eV": [0.0, 0.25, 0.84, 1.66, 2.49, 2.96, 2.93, 2.6, 2.28, 2.19, 2.32, 2.61, 2.92, 2.97, 2.5, 1.7, 0.9, 0.27, 0.0], "K in each stretch between images, µΩ·cm": [-162, -227, -306, -451, -669, -711, -568, -646, -756, -690, -548, -578, -709, -664, -459, -319, -239, -167], "its nearest atoms in r²SCAN, Å": {"at the start": ["1 Al at 2.50", "1 Al at 2.58", "2 Al at 2.59", "1 Al at 2.60", "1 Al at 2.61", "1 Al at 2.63", "1 Al at 2.70", "1 Pt at 2.96", "1 Pt at 2.97"], "at the top": ["1 Al at 2.37", "1 Al at 2.39", "1 Al at 2.42", "1 Al at 2.47"]}, "the whole defect's resistivity, µΩ·cm per at.%": {"by our script, with Ziman's formula, along the jump": {"at the start": 11.0, "at the middle image": 28.9}}}, "series": ["The electrons' wind on the host atoms in conductors for wiring"], "structures, in r²SCAN": {"crystal": {"primitive vectors, Å": [[4.2111, 0.0, 0.0], [-2.1056, 3.6469, 0.0], [0.0, 0.0, 5.194]], "atoms, Å": ["Al 0 0 0", "Al 0 2.4313 3.3609", "Al 2.1056 1.2156 1.8331", "Pt 0 2.4313 0.8637", "Pt 2.1056 1.2156 4.3303"], "supercell, in primitive vectors": [[0, 3, 0], [-3, 0, 0], [1, 2, 2]]}, "the jump's two sites, Å": [[0.0, 2.4313, 0.8637], [2.1056, 6.0782, 0.8637]], "the atom and its nearest at the start, from its first site": ["Pt 0.022 0.014 0.001", "Al 0 -0.011 2.499", "Al -0.038 2.41 0.957", "Al -0.002 -2.429 -0.855", "Al -2.11 1.213 -0.859", "Al 2.105 -1.217 0.967", "Al 2.105 1.263 -0.952", "Al -2.097 -1.222 0.963", "Al 0 -0.007 -2.697", "Pt 0.008 2.436 -1.693", "Pt 2.105 -1.217 -1.727", "Pt -2.106 -1.216 -1.727", "Pt 4.192 0.014 0.001", "Pt -2.083 3.66 0.002", "Pt 0.006 2.435 3.445", "Pt 2.106 -3.646 -0.006", "Pt 2.106 -1.218 3.469", "Pt -4.21 0.001 -0.002", "Pt -2.107 -1.215 3.47", "Pt -2.105 -3.671 0.002"], "the atom and its nearest at the top, from its first site": ["Pt 1.367 0.773 0.602", "Al 2.168 1.272 -1.572", "Al -0.059 2.646 1.017", "Al 2.285 -1.416 1.053", "Al 0.005 0.014 2.516", "Pt 4.176 0.016 0.003", "Pt 2.108 -1.218 -1.737", "Pt 0.004 2.436 -1.715", "Al 4.142 2.395 0.928", "Al 2.113 3.669 2.479", "Al 4.242 0.014 2.514", "Pt 2.137 -1.245 3.517", "Al -0.051 -0.029 -2.648", "Pt -0.006 2.484 3.503", "Al 0.007 -2.395 -0.963", "Al -2.061 1.203 -0.96", "Al 2.113 1.224 4.357", "Pt 4.27 2.452 -1.748", "Al -2.216 -1.297 0.954", "Pt 4.199 2.446 3.439", "Al 2.125 3.74 -2.661"]}, "run_times": ["r²SCAN relaxation of the perfect crystal (5 atoms): 20 s on 8 vCPUs (Intel Xeon).", "r²SCAN relaxations and nudged elastic band in the DFT code (89 atoms): 4,727 s on 16 vCPUs (Intel Xeon 6975P-C).", "r²SCAN single points along a jump, with their models in local orbitals, in the DFT code (89 atoms): 7,360 s on 16 vCPUs (AMD EPYC).", "PBEsol stresses of the perfect crystal, for its volume, in the DFT code (5 atoms): 37 s on 8 vCPUs (AMD EPYC).", "PBEsol single points along a jump, with their models in local orbitals, in the DFT code (89 atoms): 3,932 s on 16 vCPUs (AMD EPYC).", "RPBE stresses of the perfect crystal, for its volume, in the DFT code (5 atoms): 38 s on 8 vCPUs (AMD EPYC).", "RPBE single points along a jump, with their models in local orbitals, in the DFT code (89 atoms): 8,406 s on 16 vCPUs (Intel Xeon 6975P-C).", "LAK stresses of the perfect crystal, for its volume, in the DFT code (5 atoms): 61 s on 8 vCPUs (AMD EPYC).", "LAK single points along a jump, with their models in local orbitals, in the DFT code (89 atoms): 10,947 s on 16 vCPUs (Intel Xeon).", "r²SCAN residual resistivity in the DFT code (89 atoms): 171 s on 16 vCPUs (AMD EPYC)."]}